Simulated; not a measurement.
{"material": "A free film of polar orthorhombic (Pca2₁) HfO2 with (010) faces, 6 layers of cations thick, at -3% biaxial strain, bare", "series": ["A free film of polar orthorhombic (Pca2₁) HfO2 with (010) faces, 6 layers of cations thick, bare. What changes is the strain.", "A free film of HfO2 with faces that come from the fluorite cube's {100}, 6 layers of cations thick, at -3% biaxial strain, bare. What changes is the phase and its face.", "A free film of a compound in the phase polar orthorhombic (Pca2₁) with (010) faces, 6 layers of cations thick, at -3% biaxial strain, bare. What changes is the compound."], "method": "Plane-wave PAW DFT in VASP 6.6.1, with static nuclei and a 600 eV cutoff, on a neutral periodic film of Hf12O24 with 14 Å of vacuum and a dipole correction. It was cut from the crystal's r²SCAN+rVV10 structure (indexed on a cell of 5.225, 5.015 and 5.038 Å at 90.0°, 90.0° and 90.0°), with a face of 4.887 × 5.068 Å at 90.0°. Energies are on a 2×2 k-mesh that is shifted off Γ. Levels are on a 2×2 one with Γ, which can miss a band's edge, and so are HSE06's energies, as differences from r²SCAN+rVV10's. One-shot HSE06 is HSE06's energy and levels on r²SCAN+rVV10's orbitals, without self-consistency. There is no vibrational energy, substrate or electrode. The learned potential PET-MAD, with an electrostatic term of ours, relaxed 303 arrangements of a face on 2 cuts of the crystal, with the inside held, and then 26 whole films. It also relaxed 53 starts made from the forms that like films take at another thickness or strain, in a smaller cell or in a like compound. This film comes from such a start. With steps from PET-MAD, r²SCAN+rVV10 relaxed 6 structures, and this is the lowest that keeps the phase. The others ended +0.09, +0.18, +0.47, -1.43 and -1.48 eV from it. No larger cell was searched, and no other phase unless this film or a like one fell into it. Every atom was free, with no symmetry. The other functionals' values are single points on that structure and on its crystal's. By our own marks, a film keeps its phase if at most a twentieth of its middle layers' bonds break, as few are new, and as vectors they lie within 0.35 Å of the crystal's on average. A bond that moves by over 1.2 Å counts as broken.", "known_errors": ["r²SCAN+rVV10's bare surface energies, as means over Wulff shapes, against 17 measured on oxides, nearly all by calorimetry on powders: 28% off on average (our mark is 25%), and 7 are too large in size; the changes between them are 79% off (mark 50%), and 37 of 49 go the right way. This missed our marks. The measurements disagree too: monoclinic ZrO2 has 3.45 J/m² by its heat of solution (Radha et al., 2009), and 1.93 by that of adsorbing water (Drazin and Castro, 2015).", "r²SCAN+rVV10's shifts of the outer atoms, against 18 from diffraction on TiO2, Al2O3, MgO and ZnO: 64% off on average (our mark is 40%), and 12 are too large in size; 16 of 18 have the right sign. This missed our marks.", "The crystals' ionisation energies in HSE06, one-shot or self-consistent, against 9 from photoemission on oxides and GaN: 7% off on average (our mark is 10%), and 3 are too large in size; the changes between them are 71% off (mark 50%), and 24 of 27 go the right way. This missed our marks.", "A search with twice the effort, from another seed, found a lower form, by over 0.02 J/m², in 0 of 40 bare films that keep their phase. The largest gain was 0.00 J/m², or 0% of their mean surface energy.", "The records give the forms so found, but a film with no such start may have missed as much.", "In PBEsol, Quantum ESPRESSO's energies for each area differ from VASP's by 1.1% on average, in 82 of our bare films.", "On average over the 348 of our bare HfO2 films that had both, one-shot HSE06 differs from self-consistent HSE06 by 0.3% in the energy for each area, +0.05 eV (+0.6%) in the ionisation energy and +0.13 eV (+2.5%) in the gap.", "Another code, our DFT code, with its own PAW files, puts the polar, antipolar and tetragonal crystals' r²SCAN+rVV10 energies over the monoclinic's within 2.1 meV per cation of VASP's, and within 3.5%."], "doubts": ["Some of these results are doubtful; see the notes after them."], "thickness_at_the_crystal's_density_nm": 1.54, "r²SCAN+rVV10_phase": "Of the 44 bonds that its middle has as cut, it has broken 2, and it has made 0 new. As vectors they lie 0.30 Å from the crystal's. The coordination there is 6.3. So it passes our marks. It is only metastable, as another film that was found lies 1.48 eV a cell (123 meV per cation) lower in r²SCAN+rVV10, at the same lattice. Of the 40 bonds that that one's middle has as cut, it has broken 14, and it has made 8 new. As vectors they lie 0.95 Å from the crystal's. The coordination there is 6.6. So it has left its phase, as it was cut. Of the compound's crystals that we calculated, each turned and strained to fit, the nearest to its middle is polar orthorhombic (Pca2₁), with the atoms a root-mean-square 0.06 Å off, and the next is rhombohedral (R3), at 0.29 Å. So it may be the same phase turned or shifted.", "energies": {"about": "The film's energy over that of its crystal under the same strain, for the area of its two faces, so it's their mean.", "excess_energy_J_per_m2": {"r²SCAN+rVV10": 2.225, "r²SCAN": 1.907, "PBEsol": 1.843, "LDA": 2.199, "one-shot HSE06": 1.745, "HSE06": 1.737, "spread_as_percent_of_the_main_value": 22}, "the_compound's_usual_phase": "monoclinic (P2₁/c)", "the_film's_energy_over_that_phase's_crystal_meV_per_cation": {"r²SCAN+rVV10": 702.4, "r²SCAN": 651.8, "PBEsol": 615.6, "LDA": 655.2, "one-shot HSE06": 612.2, "HSE06": 610.6}, "its_own_crystal's_part_of_that_meV_per_cation": {"r²SCAN+rVV10": 129.2, "r²SCAN": 160.5, "PBEsol": 140.6, "LDA": 88.7, "one-shot HSE06": 162.5, "HSE06": 162.9}}, "r²SCAN+rVV10_stress": {"about": "The film's stress beyond its crystal's, as the mean of its two faces. It's positive where a face would shrink, and x is along the cell's first axis.", "excess_stress_N_per_m": {"xx": 3.45, "yy": 7.7, "xy": 0.02}, "the_crystal's_own_GPa": {"xx": -13.2, "yy": -14.33, "xy": 0.01}}, "r²SCAN+rVV10_polarisation": {"cations'_mean_shift_against_the_anions_along_x_y_and_the_normal_A": {"in_the_crystal": [-0.319, 0.0, 0.0], "in_the_film's_middle": [-0.262, 0.0, 0.0]}, "about_that_shift": "The film's is the crystal's, plus the mean change in each middle cation's offset from the centre of the 8 anions that are its nearest in the unstrained crystal.", "that_shift_in_the_middle_along_the_crystal's_as_percent_of_it": 82}, "levels_eV": {"the_top's_vacuum_over_the_bottom's": {"r²SCAN+rVV10": 0.0, "r²SCAN": 0.0, "PBEsol": 0.0, "LDA": 0.0, "HSE06": 0.0}, "about_the_edges": "Against the vacuum beside each face. The film's own edges are its last filled and first empty levels, wherever in the film they lie. The crystal's edges are those of the bulk, placed by the mean potential at the middle layers' cations, so they leave out surface states and confinement.", "the_film's_own_edges": {"r²SCAN+rVV10": {"top": {"ionisation_energy": 7.78, "electron_affinity": 3.48}, "bottom": {"ionisation_energy": 7.78, "electron_affinity": 3.48}, "gap": 4.31}, "one-shot HSE06": {"top": {"ionisation_energy": 8.56, "electron_affinity": 3.0}, "bottom": {"ionisation_energy": 8.56, "electron_affinity": 3.0}, "gap": 5.56}, "HSE06": {"top": {"ionisation_energy": 8.52, "electron_affinity": 3.07}, "bottom": {"ionisation_energy": 8.52, "electron_affinity": 3.07}, "gap": 5.45}}, "the_crystal's_edges": {"r²SCAN+rVV10": {"top": {"ionisation_energy": 7.85, "electron_affinity": 2.76}, "bottom": {"ionisation_energy": 7.85, "electron_affinity": 2.76}, "gap": 5.09}, "one-shot HSE06": {"top": {"ionisation_energy": 8.6, "electron_affinity": 2.26}, "bottom": {"ionisation_energy": 8.6, "electron_affinity": 2.26}, "gap": 6.34}, "HSE06": {"top": {"ionisation_energy": 8.6, "electron_affinity": 2.35}, "bottom": {"ionisation_energy": 8.6, "electron_affinity": 2.34}, "gap": 6.26}}}, "r²SCAN+rVV10_structure": {"about": "Coordinations are Hoppe's effective ones, with their weighted bond lengths. An anion's charge is Bader's, with its hydrogens'. A face's anions are those down to 1.2 Å under its outer layer of cations.", "space_group_within_0.05_A": "P2_1", "its_cut_leaves_two_like_faces": true, "the_crystal": {"coordination": 6.9, "bond_A": 2.112, "bader_charge_e": 2.65, "anions": ["4 O on 3 cations at 2.09 Å, -1.32 e", "4 O on 4 cations at 2.14 Å, -1.33 e"]}, "layers_of_cations_from_the_top": {"coordination": [5.0, 6.5, 6.3, 6.3, 6.5, 5.0], "bond_A": [2.044, 2.109, 2.094, 2.094, 2.109, 2.044], "bader_charge_e": [2.58, 2.65, 2.64, 2.64, 2.65, 2.58]}, "spacings_between_them_A": [2.659, 2.566, 2.713, 2.566, 2.659], "their_changes_from_the_crystal's_percent": [-2.9, 7.4, -0.9, 7.4, -2.9], "each_face's_anions_and_any_foreign_ones_inside": {"top": ["2 O on 2 cations at 2.01 Å, -1.26 e", "1 O on 3 cations at 2.06 Å, -1.30 e", "1 O on 4 cations at 2.20 Å, -1.34 e"], "bottom": ["2 O on 2 cations at 2.01 Å, -1.26 e", "1 O on 3 cations at 2.06 Å, -1.30 e", "1 O on 4 cations at 2.20 Å, -1.34 e"]}, "cell_A": [[4.887, 0.0, 0.0], [0.0, 5.068, 0.0], [0.0, 0.0, 29.2]], "fractional_positions": {"O": "0.9689 0.1884 0.7611; 0.4723 0.7171 0.7548; 0.4324 0.2600 0.6965; 0.9471 0.6983 0.6898; 0.9411 0.2039 0.6728; 0.4236 0.7728 0.6617; 0.5033 0.2587 0.6000; 0.0183 0.6978 0.5949; 0.9927 0.1931 0.5886; 0.5403 0.7643 0.5731; 0.1477 0.3819 0.5158; 0.6146 0.1411 0.5106; 0.1145 0.8589 0.4894; 0.6477 0.6180 0.4841; 0.0403 0.2356 0.4268; 0.4926 0.8071 0.4114; 0.5181 0.3022 0.4051; 0.0031 0.7413 0.4000; 0.9234 0.2273 0.3382; 0.4408 0.7961 0.3272; 0.4468 0.3017 0.3101; 0.9321 0.7400 0.3034; 0.9718 0.2830 0.2452; 0.4685 0.8117 0.2389", "Hf": "0.7317 0.4422 0.7286; 0.2141 0.9555 0.7222; 0.2129 0.4443 0.6392; 0.7443 0.9416 0.6294; 0.2677 0.0192 0.5465; 0.7698 0.4661 0.5464; 0.2697 0.5340 0.4536; 0.7676 0.9808 0.4535; 0.2441 0.0585 0.3706; 0.7127 0.5558 0.3607; 0.7139 0.0445 0.2778; 0.2314 0.5578 0.2714"}}, "notes_on_the_results": {"doubts": ["Any faces with which it leaves its phase are passed over, so its faces needn't be those that it has at other thicknesses.", "It lies on another cut of the crystal than the one that breaks the fewest bonds, on which it ended higher or left its phase. Like films may lie on either cut, and a difference between them can be mainly due to that.", "Though it passes our marks, it may lie between the polar and antipolar phases, so its energy and stress aren't counted as its faces' own.", "No barrier towards the lower film was calculated, so this one may only rest on a shoulder on the way there."]}, "run_times": ["a crystal's r²SCAN+rVV10 relaxation in VASP, with steps from PET-MAD, 7 runs (12 atoms): 264 to 682 s each on 8 vCPUs (AMD EPYC).", "a search of the faces with the learned potential PET-MAD, 3 runs (36 atoms): 120 to 322 s each on 16 vCPUs (AMD EPYC).", "a film's r²SCAN+rVV10 relaxation in VASP, with steps from PET-MAD, 6 runs (36 atoms): 531 to 828 s each on 16 vCPUs (AMD EPYC, Intel Xeon).", "relaxations with the learned potential PET-MAD, 8 runs (36 atoms): 29 to 74 s each on 8 vCPUs (AMD EPYC, Intel Xeon).", "a film's single points in VASP, in r²SCAN+rVV10, r²SCAN, PBEsol and the LDA, with Bader's charges by critic2 (36 atoms): 1,112 s on 16 vCPUs (Intel Xeon).", "a film's one-shot HSE06 single point in VASP, after one in r²SCAN+rVV10 (36 atoms): 274 s on 16 vCPUs (Intel Xeon).", "a film's HSE06 single point in VASP, after one in r²SCAN+rVV10 (36 atoms): 1,808 s on 32 vCPUs (AMD EPYC).", "a crystal's single points in VASP, in r²SCAN+rVV10, r²SCAN, PBEsol and the LDA, with Bader's charges by critic2, 3 runs (12 atoms): 154 to 257 s each on 8 vCPUs (AMD EPYC).", "a crystal's one-shot HSE06 single point in VASP, after one in r²SCAN+rVV10, 4 runs (12 atoms): 92 to 157 s each on 8 vCPUs (AMD EPYC).", "a crystal's HSE06 single point in VASP, after one in r²SCAN+rVV10, 2 runs (12 atoms): 361 to 379 s each on 16 vCPUs (AMD EPYC, Intel Xeon).", "a crystal's HSE06 single point in VASP, after one in r²SCAN+rVV10, 2 runs (12 atoms): 583 to 599 s each on 32 vCPUs (AMD EPYC).", "a crystal's r²SCAN+rVV10 relaxation in VASP, with steps from PET-MAD, 3 runs (12 to 24 atoms): 415 to 482 s each on 16 vCPUs (AMD EPYC).", "a crystal's single points in VASP, in r²SCAN+rVV10, r²SCAN, PBEsol and the LDA, with Bader's charges by critic2 (12 atoms): 176 s on 16 vCPUs (AMD EPYC)."]}